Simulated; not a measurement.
{"material": "amorphous Co₆₃B₁₉Fe₁₃Cr₅", "nominal_atomic_percent": {"B": 19.0, "Co": 63.0, "Cr": 5.0, "Fe": 13.0}, "how_its_cells_were_made": "The learned potential PET-OMat-S 1.0 cooled 4 melts of about 100 atoms (starting temperature 2800 K) at 76 to 78 K/ps, with its pressure corrected to DFT's, to 45% of their starting temperature, and then to 300 K in a few ps. VASP, in r²SCAN at one k-point, with collinear spin from a ferromagnetic start, then relaxed each glass's atoms and volume at 0 K. So fast a quench leaves more disorder than a real glass has, and the composition may really crystallise or unmix.", "cell": "Number 1 of 3. One cell's values scatter about the glass's.", "atoms_in_the_cell": {"B": 19, "Co": 63, "Cr": 5, "Fe": 13}, "structure": {"method": "A learned potential's quench, relaxed in r²SCAN by VASP.", "cubic_cell_side_angstrom": 10.042, "positions_angstrom": {"B": [[7.42, 6.04, 0.03], [4.55, 5.21, 7.67], [9.62, 5.93, 6.79], [5.63, 3.38, 0.98], [9.16, 1.87, 7.19], [2.51, 5.65, 5.48], [0.7, 8.39, 0.7], [0.23, 1.17, 5.94], [5.41, 2.42, 3.6], [2.37, 8.08, 10.0], [8.96, 2.55, 3.36], [3.28, 2.64, 6.76], [8.52, 6.15, 3.56], [0.61, 4.94, 1.54], [9.92, 6.64, 8.44], [7.16, 2.32, 0.82], [1.37, 2.04, 0.51], [3.86, 8.58, 3.39], [0.81, 8.55, 3.66]], "Co": [[6.15, 5.76, 6.33], [5.83, 5.49, 1.18], [3.0, 3.58, 4.92], [6.96, 1.99, 6.95], [8.31, 5.14, 5.44], [3.39, 1.88, 3.33], [0.72, 8.41, 8.78], [4.44, 4.0, 2.61], [2.36, 1.05, 5.95], [8.59, 3.88, 7.49], [2.04, 5.44, 3.44], [7.06, 3.37, 2.62], [8.49, 9.19, 8.71], [0.94, 9.13, 5.75], [0.49, 0.5, 7.85], [6.09, 9.81, 5.93], [4.44, 0.88, 7.49], [2.54, 7.49, 4.53], [7.01, 4.0, 9.51], [5.12, 3.41, 7.27], [1.13, 6.42, 0.12], [6.54, 5.61, 3.62], [1.08, 2.81, 6.84], [0.73, 4.7, 5.6], [5.58, 1.46, 1.88], [1.87, 3.41, 2.25], [7.72, 7.44, 5.04], [9.32, 4.95, 9.73], [9.72, 4.42, 3.45], [6.89, 7.98, 7.15], [4.39, 5.45, 4.69], [5.42, 7.81, 4.6], [4.58, 9.95, 9.87], [6.59, 7.99, 9.77], [2.84, 4.53, 7.19], [7.96, 6.13, 8.07], [2.33, 9.87, 3.93], [8.46, 0.09, 6.19], [0.17, 2.65, 8.95], [8.92, 2.75, 5.36], [3.98, 6.83, 6.59], [6.49, 0.05, 8.26], [1.05, 0.98, 2.24], [2.04, 0.06, 0.13], [8.32, 5.24, 1.7], [3.51, 2.24, 0.81], [8.29, 1.16, 2.17], [9.76, 0.39, 0.22], [2.2, 8.05, 2.06], [8.94, 7.43, 0.17], [4.38, 6.7, 2.76], [5.44, 8.89, 1.97], [0.77, 4.87, 8.04], [4.79, 8.45, 8.04], [3.74, 9.14, 5.79], [4.3, 7.58, 0.41], [4.32, 4.25, 9.6], [5.03, 0.15, 3.88], [5.68, 6.19, 8.79], [0.1, 6.78, 2.39], [9.53, 9.03, 2.17], [9.26, 7.99, 6.86], [3.5, 0.06, 1.9]], "Cr": [[1.81, 4.03, 9.95], [9.54, 3.02, 1.25], [1.54, 6.95, 6.91], [7.39, 9.32, 3.6], [7.39, 7.44, 2.12]], "Fe": [[4.73, 1.83, 5.44], [6.38, 3.72, 5.1], [7.11, 10.02, 0.65], [0.08, 6.87, 4.75], [5.57, 2.02, 9.34], [3.05, 5.58, 1.26], [2.67, 9.35, 7.93], [1.03, 2.41, 4.26], [3.13, 6.33, 8.87], [7.15, 1.5, 4.35], [9.66, 0.38, 4.09], [2.66, 1.88, 8.65], [8.13, 1.69, 9.07]]}}, "density": {"method": "The volume that VASP's r²SCAN gave after the learned potential's quench.", "known_error": "Against 31 measured amorphous metals it was 3% high on average, and its root-mean-square error in a change was 9%.", "g_per_cm3": 8.04}}